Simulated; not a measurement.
{"formula": "CaYCu2Ga4", "space_group": "Amm2", "property": "optical response and colour of a metal", "method": {"name": "r²SCAN", "program": "dft", "known_error": "In our tests on 21 metals, its reflectance near 633 nm missed the measured one by 4 percentage points in the median, but by 19 to 28 in copper, TiN and AuAl₂, and in an earlier test by 38 in VN."}, "notes": ["The spectrum is that of independent particles, without local fields or spin–orbit coupling. The free electrons' damping isn't calculated, but taken as 0.1 eV. The transitions between bands are smeared by 0.1 eV, and their lifetimes, which would smooth peaks and dips, are left out.", "A reflectance is a flat surface's at normal incidence, and the colour is that of its mirror reflection in daylight. They and ε are means over polarisations. The film is free-standing and has that mean ε, and the sunlight is AM1.5G. The sphere is far smaller than the wavelength, and a value for a range is a mean over photon energy.", "r²SCAN puts the filled d bands of Cu too high, so any transitions from them begin too low, in a true metal by some tenths of an eV.", "The lowest plasmon is taken as the first energy at which ε₁ rises through zero with an ε₂ under 2, or under 5 if that zero is sharp. The strongest peak of energy loss can lie far higher. Over 8 eV ε₁ often grazes zero, so the plasmon can be many eV wide, and another zero could have counted. Its energy hasn't been tested against measurement."], "structure": {"cell": {"a": 6.564, "b": 4.277, "c": 10.109}, "sites": [["Ca", "2a", 0, 0, 0], ["Y", "2b", 0.5, 0, 0.165], ["Cu", "2a", 0, 0, 0.2882], ["Cu", "2b", 0.5, 0, 0.8751], ["Ga", "4c", 0.1958, 0, 0.7144], ["Ga", "4c", 0.3062, 0, 0.4486]], "relaxed_in": "r²SCAN", "starting_structure": "a calculated one from the Open Quantum Materials Database"}, "values": {"unscreened_plasma_energy_of_free_electrons_eV": 3.72, "least_unscreened_plasma_energy_over_polarisations_eV": 3.62, "polarisation_of_plasmon_and_onset": "none, as they are those of the mean ε", "lowest_plasmon_eV": 13.81, "interband_onset_eV": null, "reflectance_percent": {"450 nm": 53, "550 nm": 58, "633 nm": 60, "650 nm": 60}, "permittivity_at_633_nm": {"ε1": -2.1, "ε2": 26}, "interband_ε2": {"0.5 eV": 41, "0.75 eV": 26, "1 eV": 40, "1.25 eV": 32, "1.5 eV": 30, "2 eV": 25, "3 eV": 15, "5 eV": 7.5}, "plasmonic_quality_−ε1/ε2_at_633_nm": 0.08, "colour_CIELAB": {"L*": 81, "a*": 0, "b*": 5, "C*": 5}, "sunlight_absorbed_by_an_opaque_piece_percent": 41, "daylight_through_a_10_nm_film_percent": 20, "width_of_hyperbolic_range_eV": 0.0, "absorption_of_a_small_sphere_in_water_um2_per_um3": {"400 to 700 nm": 14, "700 to 1350 nm": 4.2}, "mean_interband_ε2_from_800_to_2500_nm": 33}, "ground_state": {"method": "r²SCAN", "program": "dft", "energy_above_hull_meV_per_atom": 41, "magnetic_order": "none"}, "notes_on_the_results": {"notes": ["The free electrons' plasma energy is 3.72 eV (3.6 along a, 3.9 along b and 3.6 along c). The mean ε₁ first rises through zero at 0.69 eV, but with an ε₂ of 30 that is too damped to count as a plasmon. The lowest zero that is sharp, or has little loss, is the plasmon at 13.81 eV.", "Up to 8 eV, the mean ε₂ of the transitions between bands has a local peak of 41 at 1.0 eV. It is already over 1 at 0.3 eV, the lowest energy that is looked at, so no onset is given. A clear window, in which it stays under 1 just above the plasmon, is looked for only where the plasmon lies under 5 eV.", "At 633 nm, by axis, ε is −7.4 + 22i along a, 9.2 + 25i along b and −8.1 + 31i along c. Depending on the polarisation, it reflects 62% along a, 53% along b and 65% along c, a contrast of 12 points.", "The absorption of a small sphere of it in water has no strong, clear peak between 0.5 and 5 eV, but rises to 72 μm² per μm³ by 5 eV. The sphere's plasmon needs ε₁ near −3.5 and a small ε₂.", "From 1.10 eV to 3.87 eV, ε₁ is negative for one polarisation and positive for another, and that is the widest of several such stretches. But to count as hyperbolic it has to be larger in size than ε₂ in both, and no such range is 0.05 eV wide. Within that stretch it comes nearest at 1.97 eV, where ε is −7.4 + 22i along a, 8.8 + 25i along b and −8.1 + 31i along c."]}, "run_times": {"this_property": ["r²SCAN single point with independent-particle optics (8 atoms, 480 k-points, 240-point k-mesh for the optics, 109 bands, k·p interpolation between the k-points): 2.0 min on 4 vCPUs (AMD EPYC)."]}}